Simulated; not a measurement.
{"fragment": "NH", "formula": "HN", "face": "Ru(10-11)", "about": "Part of a network of reactions for the thermal atomic layer deposition of Ru on itself. The slab was cut from the crystal at rev-vdW-DF2's lattice (a = 2.711, c = 4.276 Å), and is 6.5 Å thick, with its lowest 50% of atoms held. In rev-vdW-DF2 its surface energy is 10% above that of the lowest face that was tried, (0001). In rev-vdW-DF2's tests of this slab with Cl, CO and an adatom, a finer k-mesh than the energies' moved an energy of adsorption by up to 0.02 eV (1.0%), a wider cell (where the site was the same) by 0.008 eV (0.4%), and more held layers by 0.09 eV (4.8%), where the percentages are of those energies' mean size.", "method": "Plane-wave PAW DFT. rev-vdW-DF2 made the structures and vibrations, from starts that learned potentials proposed, and r²SCAN+rVV10, optB88-vdW and RPBE are single points on those structures. optB88-vdW is close kin to rev-vdW-DF2, so their agreement shows little, and RPBE has no dispersion, so it binds large fragments too weakly. A star marks what is adsorbed. Each fragment is alone in its cell on a clean face, where a film that grows is crowded and rough. Energies are electronic, with no zero-point energy unless they say so. The slab is Ru56, with its lowest 28 atoms held, in a cell of 0.93 nm² by 22.5 Å, with a dipole correction. Its k-mesh is 2×2 shifted for structures and 3×3 for energies, which are extrapolated from a Gaussian smearing of 0.2 eV. Each energy had a search for lower electronic states. rev-vdW-DF2's also tested for a magnet, and the other methods have spin only where it found one. Free molecules and solids were relaxed in rev-vdW-DF2 too, in cells and meshes of their own, and each method has one cutoff for them and the slab. Atoms count as bonded within 1.22 times the sum of their covalent radii plus 0.1 Å, and hollows of different stacking aren't told apart. Wavenumbers are with the slab held still, so by the reduced mass the stretch of a bond to one of its atoms is too low, by up to about half where that atom is much the lighter.", "search": "The learned potential PET-MAD relaxed 32 starts, which were made by docking it at random sites. It then tried 16 changes to the lowest. Another learned potential relaxed 48 more starts. DFT relaxed 3 of the proposed structures.", "known_errors": ["Against 9 binding energies of H, O and small molecules on Ru, Rh and Ir, derived from measurements, the mean absolute error was 0.33 eV (29% of the mean size) in rev-vdW-DF2, 0.49 (43%) in r²SCAN+rVV10, 0.33 (29%) in optB88-vdW and 0.29 (25%) in RPBE. In rev-vdW-DF2, all of them were too strong. RPBE's error is mostly that of NH₃ and two alkanes, which it binds too weakly or not at all. In rev-vdW-DF2, 7 differences between them of over 0.2 eV (0.61 on average) were 25% off, and 100% had the right sign. So rev-vdW-DF2 missed our pass mark (0.2 eV and 25%, with differences under 50% off and 85% right in sign). Trends between faces are barely tested. No measured case had a halogen, a precursor or a large ligand, or was on Mo or a compound.", "A random 75 early fragments were searched again, about three times as hard and from another seed. In rev-vdW-DF2 that found a state over 0.1 eV lower (3% of a mean formation energy) in 6 of them, by at most 0.8 eV. The larger ones among them had had about 50 to 65 starts on PET-MAD, where later ones have 112."], "formation_energy_eV": {"reaction": "NH3(g) → NH* + H2(g)", "rev-vdW-DF2": -0.98, "r²SCAN+rVV10": -1.03, "optB88-vdW": -0.95, "RPBE": -0.41, "range": "0.62 eV, 74% of their mean size (0.08 eV without RPBE)", "signs": "agree"}, "in_rev-vdW-DF2": {"bonded": "N to 4 Ru", "bonds_to_the_slab_Å": {"N1–Ru(s)": [2.12, 2.13, 2.16, 2.17]}, "own_bonds_Å": {"N1–H2": 1.03}, "bader_charge_e": -0.69, "bader_charges_e": {"N1": -1.07, "H2": 0.38}, "work_function_eV": {"clean": 5.2, "with_it": 4.89}, "d_band_centre_of_the_bonded_atoms_when_clean_eV": -1.38, "largest_move_of_a_slab_atom_Å": 0.06, "wavenumbers_cm-1": "324 346 458 817 821 3311", "poses_and_their_eV_above_it_on_the_structures_mesh": [["N to 4 Ru", 0.0], ["N to 3 Ru", 0.05], ["N to 3 Ru", 0.25]], "structure_Å": "N1 0.00 0.00 0.89; H2 0.11 0.00 1.91; Ru(s) 1.28 1.34 -0.24; Ru(s) 1.28 -1.33 -0.24; Ru(s) -1.36 -1.39 0.05; Ru(s) -1.37 1.39 0.04"}, "run_times": ["a search for a fragment's poses with the learned potential PET-MAD (58 atoms): 52 s on 16 vCPUs (AMD EPYC).", "relaxations with a learned potential, and not DFT (58 atoms): 11 s on one shared H100.", "rev-vdW-DF2 relaxation of a slab, 4 runs (56 to 58 atoms): 27 to 69 s each on 16 vCPUs (AMD EPYC, Intel Xeon).", "rev-vdW-DF2 single point on a slab, with a search for lower electronic states, 4 runs (56 to 58 atoms): 19 to 444 s each on 16 vCPUs (AMD EPYC, Intel Xeon).", "r²SCAN+rVV10 single point on a slab, with a search for lower electronic states, 2 runs (56 to 58 atoms): 113 to 134 s each on 16 vCPUs (AMD EPYC).", "optB88-vdW single point on a slab, with a search for lower electronic states, 2 runs (56 to 58 atoms): 31 to 45 s each on 16 vCPUs (AMD EPYC).", "RPBE single point on a slab, with a search for lower electronic states, 2 runs (56 to 58 atoms): 28 to 65 s each on 16 vCPUs (AMD EPYC, Intel Xeon).", "rev-vdW-DF2 force constants of an adsorbate by finite differences in the DFT code (58 atoms): 114 s on 16 vCPUs (AMD EPYC)."]}